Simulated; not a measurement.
{"title": "H• breaking the Si–Si back bond of (*Si)₂SiF₂, on Si₀.₅Ge₀.₅(100)-(2×1), with one F on each dimer atom (after 1 F₂), at site 6", "sort": "a radical's attack on a back bond", "process": "chemical etching, by neutral molecules or atoms in a vacuum, with no ions, light or solvent", "equation": "(*Si)₂SiF₂ + H(g) → (*Si)SiHF₂ + *Si•", "notation": "A star marks an atom that is bound to the rest of the solid, a dot a dangling bond, and (g) one molecule or atom in the gas.", "surface": "Si₀.₅Ge₀.₅(100)-(2×1), with one F on each dimer atom. It was made from the H-ended face, with F in place of each H. The surface had already been through (*GeF)(*Si)₂SiF + F₂(g) → (*Si)₂SiF₂ + *GeF₂. Each earlier step gave the lowest such product that a search found, whatever its barrier.", "molecules": ["H, hydrogen atom"], "series": [{"series": "A radical breaks one of a surface atom's bonds (the surface: Si₀.₅Ge₀.₅(100)-(2×1), with one F on each dimer atom; the site: 6; the bond: to *Si (a back bond); the atom's end groups: F₂; the atom's bonds to the solid: 2; the atom that the radical attacks: the reacting one; the earlier steps: 1 × F₂)", "what_changes": "the etchant", "here": "H"}, {"series": "A radical breaks one of a surface atom's bonds (the etchant: H; the atom's end groups: F₂; the atom's bonds to the solid: 2; the atom that the radical attacks: the reacting one; the earlier steps: 1 × F₂; the kind of bond: one to the solid)", "what_changes": "the surface and its site, and where an atom has unlike bonds the one that breaks", "here": "Si₀.₅Ge₀.₅(100)-(2×1), with one F on each dimer atom; site 6; (*Si)₂SiF₂; bond to *Si (a back bond)"}, {"series": "A radical breaks one of a surface atom's bonds (the etchant: H; the surface: Si₀.₅Ge₀.₅(100)-(2×1), with one F on each dimer atom; the site: 6; the atom's end groups at first: F; the atom that the radical attacks: the reacting one; the kind of bond: one to the solid; the earlier steps' gas: F₂)", "what_changes": "the number of earlier steps on that atom, and where an atom has unlike bonds the one that breaks", "here": "1, (*Si)₂SiF₂, bond to *Si (a back bond)"}, {"series": "A radical breaks one of a surface atom's bonds (the etchant: H; the surface: Si₀.₅Ge₀.₅(100)-(2×1), with one X on each dimer atom; the site: atom 55, (*Si)₂SiX₂; the bond: to *Si (a back bond); the atom's end groups: X₂; the atom's bonds to the solid: 2; the atom that the radical attacks: the reacting one; the earlier steps: 1 × X₂)", "what_changes": "the halogen X", "here": "F"}], "method": {"slab": "The slab was cut from the bulk crystal, with 7 atomic layers and an H-capped back. The lowest 2 layers and their H are held. For this record DFT relaxed all but the 32 held atoms of the slab's 82 (Ge₂₈Si₂₈H₁₆F₁₀), in a periodic cell of 11.07 by 11.07 Å at 90° (1.22 nm²) that is 25 Å high. The cell's sides and the held atoms' places were set beforehand, with our DFT code, another plane-wave PAW code.", "dft": "Plane-wave PAW DFT in VASP 6.6.1, with a cutoff of 500 eV, a 2×2 mesh of k-points shifted from Γ by 0.5 and 0.5 of a step, Gaussian smearing of 0.01 eV and a dipole correction. Each gas is one molecule in a box, at the same cutoff. The PAW datasets are VASP's F_GW_new, Ge_GW, Ge_d, H_GW and Si, whose projectors are applied in real space on slabs. Of an element's two, the one with the d shell as valence is for its atoms in the bonds that the search named, those that leave, those bound to N, O or F before the step, and a gas's. Structures were converged on r²SCAN+rVV10's own forces, to 0.03 eV/Å unless a doubt says otherwise, by our optimiser, in which a learned potential only chooses the next point. Each energy is then a single point from a fresh start, with its total moment held at a whole number. Where a closed shell on a slab had orbitals that polarise easily, or a narrow gap, a start with opposed moments was tried too, and a triplet if that won, if the gap was narrow or, in r²SCAN+rVV10, if one atom had filled and empty levels close together. A molecule with a small gap was tried at other total moments. Other methods began from r²SCAN+rVV10's moments, and on a slab kept an open shell's total. The lowest state is given, and that search can miss a lower one. The values in HSE06-D3(BJ), rev-vdW-DF2 and RPBE are such single points on r²SCAN+rVV10's structures, and not those methods' own minima or saddles. RPBE has no dispersion term, so can put a state that dispersion binds, as it does a large adsorbed molecule, far too high. Short launches in RPBE start each run, seed its spins, and print the charges of r²SCAN+rVV10's orbitals, which they then hold still. Their energies and forces, of which VASP can warn, aren't used. HSE06's exact exchange is on VASP's coarser grid (PRECFOCK = Fast), which by an estimate puts about 1% of such cases off by 0.02 to 0.05 eV, or over 10% of a small value.", "search": "Paths were searched with the potential PET-MAD (PET-MAD-S 1.6, learned from r²SCAN without spin), with D3(BJ) added. From 2 choices of reacting atoms it relaxed 80 poses with the bonds half made, tried to climb from 8 of them to saddles, and drove the bonds from 26 other starts, and found 0 paths. The lowest paths, if any, were then tried in DFT. A lower path, or another reaction altogether, may exist. Any barrier between the gas and the path's start wasn't searched for in DFT. Beside those counts, a second search from 27 new starts, with another learned potential, offered DFT one further path. Paths that begin after some other reaction were refused. That was so for 1 of the first search's tries, so another reaction may come first. The lowest product was also sought by a second search, from new starts. Products with no other broken bond were also sought from every side of the bond. The searches for paths gave DFT none of this step. In a further try DFT led the etchant to the bond along 5 open lines, which PET-MAD had helped to choose. On a line, one of the etchant's atoms was held near points 0.2 Å apart while the rest relaxed roughly, and was then let go. Saddles were sought freely from the humps of any line that ended as asked. Of 5 starts, 4 gave the step's new bonds with no other change, and 1 took the etchant to another atom or bond. The path that is given came from that try.", "clusters": "A value “on a cluster” is the slab's in HSE06-D3(BJ), plus the named method's less HSE06-D3(BJ)'s on H13F2GeSi5, which is cut from each structure around the reacting atoms, with H on its 12 cut bonds. A gas is its own cluster. Those runs are PySCF's, all-electron and scalar-relativistic (X2C), with density fitting and no counterpoise correction. The functionals are in x2c-TZVPPall with added diffuse functions, and the VV10 and rVV10 terms are evaluated on densities that were converged without them. CCSD(T) is on restricted Hartree–Fock orbitals in x2c-TZVPPall, with a frozen core, and without the empty natural orbitals that MP2 and HSE06 hardly fill. MP2 adds those orbitals and the step to x2c-QZVPPall with diffuse functions, without extrapolating. Whatever the cluster leaves out, such as most of a molecule's binding by dispersion, stays the hybrid's. As a test of the cut, the change from r²SCAN+rVV10 to HSE06-D3(BJ) in the reaction energy differs by 0.04 eV between cluster and slab, or 3% of that value. In six steps of deposition, ωB97M-V's values on a cluster lay a mean 0.07 eV (6%) from its values on the whole slab in our DFT code, mostly binding more, and 0.19 eV (25%) for one adsorption.", "zero_point_terms": "They are harmonic, from the vibrations of 9 atoms at and around the reacting bonds, with all the others held. DFT's are from central differences of 0.03 Å, which soften the turning of an X–H, so that a free H₂'s or HF's reads up to about 200i cm⁻¹. "}, "known_errors": ["For five abstractions of H from silanes and germane by H or Br atoms in the gas, whose measured activation energies are 0.03 to 0.22 eV, r²SCAN+rVV10 and HSE06-D3(BJ) gave no barrier, and CCSD(T) on r²SCAN+rVV10's paths was 67% too low, so all missed our mark. The highest step of one atom's removal didn't predict the measured activation energies of eight whole etches of Si and SiO₂, and missed our mark. Three of those, all by halogens or their atoms, had a stage for which no path to a stable product was found, and the other five were off by 0.8 eV on average (about 80%). These checks, and any counts of repeated searches, are from calculations in our DFT code, another code. The quickest 26 of 28 steps that were searched afresh in both codes had the same sort of outcome, though in one a search found only a part of the path. Their r²SCAN+rVV10 barriers and other energies differed by a mean 0.018 eV (under 2%), and by at most 0.05 eV but for two reaction energies (0.13 and 0.28 eV), whose searches probably found different products. The other 2 weren't compared.", "In a random 44 steps with a whole barrier, a harder search from another seed moved that by a mean 0.04 eV (3%), and lowered no highest saddle by over 0.05 eV, but in two it found only a barrier 0.3 or 0.5 eV (5 or 48%) higher. Of eight with a partial or stray path, it lowered one by 1.05 eV (75% of those barriers' mean). Of 11 with no barrier, it gave a saddle in one. ", "Energies are electronic ones, extrapolated to no smearing, with no zero-point, thermal or entropy terms and no spin–orbit coupling. They hold for this slab and coverage, and the slab's size wasn't varied for this case.", "A surface that earlier steps prepared may not be in its lowest form. "], "doubts": ["Semilocal DFT spreads an unpaired electron too widely, which usually lowers a radical's barriers, and can remove them.", "The alloy is one random arrangement, with each layer half Ge and every dimer Si–Ge, whereas Ge gathers at a real face."], "reacting_bonds": {"mechanism_searched": "The radical binds to the reacting Si atom, and the bond parts. An attack on the bond's other atom is another step.", "site_and_mechanism": "directly", "bonds_to_form": ["Si55–H83"], "bonds_to_break": ["Si55–Si48"]}, "outcome": "No barrier was found along this path. DFT followed it to the reacted state. It starts 0.06 eV below the reactants apart, with the gas's nearest atom 2.7 Å from one of the surface's. The etchant was led in along one line, and was let go 1.7 Å from the atom at which it was aimed. From any point to a later one the energy rose by no more than 0.01 eV. A free etchant may well be drawn to another atom first.", "values": [{"quantity": "barrier from the path's start to its end", "definition": "No saddle was found, in r²SCAN+rVV10. The other methods didn't test that.", "eV": {"r²SCAN+rVV10": 0.0}}, {"quantity": "reaction energy", "definition": "The energy of the path's end less that of the reactants apart. It's negative where the step releases energy. The product is the minimum in which this path ends, and may not be the lowest.", "eV": {"r²SCAN+rVV10": -1.29, "CCSD(T) on a cluster": -1.27, "HSE06-D3(BJ)": -1.19, "rev-vdW-DF2": -1.36, "RPBE": -1.14, "ωB97M-V on a cluster": -1.28}, "agreement": "The slab's 3 methods with dispersion agree on the sign, and span 0.17 eV, or 13% of r²SCAN+rVV10's value. RPBE, without dispersion, has the same sign as r²SCAN+rVV10.", "zero_point_term_to_add_eV": {"r²SCAN+rVV10": 0.21}}, {"quantity": "reaction energy to the lowest product found", "definition": "The same equation's energy, to the lowest product of a separate search over sites and conformers, which a learned potential proposed and DFT relaxed. No path to that product was calculated. This case's series take this value. Its route or site: directly. In it Si48 is bonded to Si35, Si40 and Ge56; Si55 is bonded to H83, F79, F81 and Si47; H83 is bonded to Si55.", "eV": {"r²SCAN+rVV10": -1.36, "HSE06-D3(BJ)": -1.26, "rev-vdW-DF2": -1.47, "RPBE": -1.32}, "agreement": "The slab's 3 methods with dispersion agree on the sign, and span 0.21 eV, or 15% of r²SCAN+rVV10's value. RPBE, without dispersion, has the same sign as r²SCAN+rVV10."}], "states": {"about": "All of these are r²SCAN+rVV10's, unless a key names another method. An atom's number is its place in the cell, and a bonded neighbour is any atom within about 1.3 times the sum of the covalent radii, which at a saddle can be a mere contact. Energies count from the surface before the step, with any arriving gas far away. Stiff vibrations are the harmonic ones above 1300 cm⁻¹, of the atoms around the reacting bonds alone. An atom's moment is that within its Voronoi cell. A slab's gap and edges are those of the whole thin slab at its k-points, surface states and underside included, so they aren't the material's own. Those points omit Γ, so they can overstate even the slab's gap, and serve only to compare states. The dipole is the whole cell's, and is positive where its positive end is on top. Bader's charges are left out where their basins were doubtful, and on a slab with covalent bonds between like atoms, where their signs can mislead. Hirshfeld's are on another scale, and are usually several times smaller. ", "in_order": [{"state": "the surface before the step", "is": "a minimum", "lengths_Å": {"Si55–Si48": 2.34}, "bonded_neighbours_Å": {"Si48": "Si55 2.34, Si35 2.36, Si40 2.37, Ge56 2.41", "Si55": "F81 1.59, F79 1.59, Si47 2.33, Si48 2.34"}, "hirshfeld_charges_e": {"Si48": -0.01, "Si55": 0.34}, "gap_eV": {"r²SCAN+rVV10": 1.49, "HSE06-D3(BJ)": 1.91}, "band_edges_from_the_vacuum_eV": {"r²SCAN+rVV10": {"highest_filled": -7.05, "lowest_empty": -5.56}, "HSE06-D3(BJ)": {"highest_filled": -7.36, "lowest_empty": -5.45}}, "dipole_e_Å": -1.42}, {"state": "the arriving gas", "is": "an atom of H", "bonded_neighbours_Å": {"H83": "none"}, "hirshfeld_charges_e": {"H83": 0.0}, "moments_muB": {"molecule": 1.0, "H83": 1.0}}, {"state": "the path's start", "is": "no minimum, but the outer end of the line along which the etchant was led", "energy_eV": -0.06, "lengths_Å": {"Si55–H83": 3.25, "Si55–Si48": 2.34}}, {"state": "the path's end", "is": "a minimum", "energy_eV": -1.29, "lengths_Å": {"Si55–H83": 1.47, "Si55–Si48": 3.43}, "stiff_vibrations_per_cm": [2290], "bonded_neighbours_Å": {"Si48": "Si35 2.32, Si40 2.34, Ge56 2.39", "Si55": "H83 1.47, F81 1.59, F79 1.60, Si47 2.36", "H83": "Si55 1.47"}, "hirshfeld_charges_e": {"Si48": 0.03, "Si55": 0.42, "H83": -0.05}, "moments_muB": {"cell": 1.0, "Si48": 0.58}, "gap_eV": {"r²SCAN+rVV10": 0.81, "HSE06-D3(BJ)": 1.16}, "dipole_e_Å": -1.26}]}, "structures": {"about": "Positions in Å of the reacting groups and the atoms that hold them, with the vacuum along +z. The minima and saddles are r²SCAN+rVV10's. The slab is periodic in its plane, so two bonded atoms may be printed a cell apart.", "the path's start": "Si35 2.74 -0.04 12.42; Si40 0.04 2.80 12.52; Si47 -1.36 -1.42 13.92; Si48 1.42 1.36 13.79; Si55 -0.02 0.07 15.11; Ge56 3.26 2.18 15.12; F79 -0.98 1.10 15.88; F81 0.86 -0.70 16.18; H83 -1.36 -0.87 17.93", "the path's end": "Si35 2.76 -0.03 12.39; Si40 0.03 2.79 12.51; Si47 -1.36 -1.42 13.98; Si48 1.47 1.38 13.70; Si55 -0.59 -0.26 15.89; Ge56 3.23 2.15 15.13; F79 -0.93 1.29 15.70; F81 0.99 -0.37 16.08; H83 -1.24 -0.72 17.13"}, "run_times": ["search for the lowest product with the learned potential PET-MAD and D3(BJ), 3 runs (82 to 83 atoms): 171 to 322 s each on 16 vCPUs (AMD EPYC, Intel Xeon).", "relaxations with the learned potential PET-MAD and D3(BJ) (82 atoms): 155 s on 8 vCPUs (AMD EPYC).", "search for the step's paths with the learned potential PET-MAD and D3(BJ), 2 runs (83 atoms): 711 to 3,075 s each on 16 vCPUs (AMD EPYC, Intel Xeon).", "starts for a second search with the learned potential PET-MAD and D3(BJ), 2 runs (83 atoms): 118 to 142 s each on 8 vCPUs (AMD EPYC).", "searches for saddles and their ends with a learned potential, and not DFT, 2 runs (83 atoms): 14 to 105 s each on one shared H100.", "single points on a second search's paths with the learned potential PET-MAD and D3(BJ), 2 runs (83 atoms): 21 to 41 s each on 4 vCPUs (AMD EPYC).", "search for open lines to the bond with the learned potential PET-MAD and D3(BJ) (83 atoms): 355 s on 16 vCPUs (AMD EPYC).", "first guesses at the step's saddles with the learned potential PET-MAD and D3(BJ) (83 atoms): 102 s on 16 vCPUs (Intel Xeon).", "relaxations with a learned potential, and not DFT (83 atoms): 36 s on one shared H100.", "checks of the proposed structures with the learned potential PET-MAD and D3(BJ) (83 atoms): 21 s on 8 vCPUs (Intel Xeon).", "search for an intact product with the learned potential PET-MAD and D3(BJ) (83 atoms): 296 s on 16 vCPUs (AMD EPYC).", "single points of a molecule or a capped cluster in HSE06-D3(BJ), ωB97M-V, r²SCAN+rVV10, in a triple-zeta basis, in PySCF, 3 runs (1 to 21 atoms): 7 to 471 s each on 8 vCPUs (Intel Xeon).", "CCSD(T) of a molecule or a capped cluster in a triple-zeta basis, with MP2 in a quadruple-zeta one, in PySCF (20 atoms): 1,683 s on 16 vCPUs (AMD EPYC).", "CCSD(T) of a molecule or a capped cluster in a triple-zeta basis, with MP2 in a quadruple-zeta one, in PySCF (1 atoms): 4 s on 8 vCPUs (AMD EPYC).", "CCSD(T) of a molecule or a capped cluster in a triple-zeta basis, with MP2 in a quadruple-zeta one, in PySCF (21 atoms): 3,907 s on 32 vCPUs (Intel Xeon)."]}